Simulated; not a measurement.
{"formula": "Ba6AuN2", "space_group": "C2/m", "property": "one free layer's structure and bands, and the energy to peel it off the crystal", "method": {"name": "r²SCAN+rVV10", "program": "dft", "known_error": "In our tests its exfoliation energies lay within the wide scatter of measurements for three crystals and 35% under the one measurement for a fourth, and of gapless layers only graphene has been compared, whose work function it put 0.3 eV too low."}, "notes": ["The layer's values leave out spin–orbit coupling.", "The layer was relaxed with about 14 Å of vacuum between its images, keeping its symmetry, and wasn't tested for distortions or unstable vibrations. Its cell is converged to about 0.3% by its stress, with any steps made between relaxations in fixed cells.", "The space group and the ground state are the bulk crystal's, as are the sizes of the errors in the later notes, though their warnings about the method hold for the layer too."], "caution": "Some of these results are doubtful; see the notes after them.", "structure": {"free_layer": {"layer_group_in_its_standard_setting": "c2/m11", "cell": {"a": 4.209, "b": 11.366, "gamma": 100.67}, "columns": ["element", "x", "y", "height_Å"], "atoms": [["Ba", 0.1269, 0.2539, -1.603], ["Ba", 0.4264, 0.8528, -1.581], ["Ba", 0.777, 0.5541, -1.429], ["Ba", 0.223, 0.4459, 1.429], ["Ba", 0.5736, 0.1472, 1.581], ["Ba", 0.8731, 0.7461, 1.603], ["Au", 0.0, 0.0, 0.0], ["N", 0.6774, 0.3548, -0.117], ["N", 0.3226, 0.6452, 0.117]], "relaxed_in": "r²SCAN+rVV10"}, "bulk_crystal": {"cell": {"a": 15.077, "b": 4.156, "c": 12.509, "beta": 117.15}, "sites": [["Ba", "4i", 0.0338, 0, 0.2679], ["Ba", "4i", 0.3155, 0, 0.4327], ["Ba", "4i", 0.3185, 0, 0.867], ["Au", "2a", 0, 0, 0], ["N", "4i", 0.3247, 0, 0.6535]], "relaxed_in": "r²SCAN+rVV10", "starting_structure": "a calculated one from the Alexandria database"}}, "values": {"exfoliation_energy_meV_per_Å2": 41.6, "exfoliation_energy_meV_per_atom": 216, "layer_band_gap_eV": 0.0, "layer_states_at_fermi_level_per_eV_per_atom": 0.68, "layer_work_function_eV": 2.91, "layer_magnetic_order": "none", "layer_thickness_between_outermost_nuclei_Å": 3.21, "layer_strain_when_freed_percent": {"least": -1.0, "greatest": 1.3}, "layer_spacing_in_the_crystal_Å": 7.44, "shortest_contact_between_layers_Å": 4.78}, "ground_state": {"method": "r²SCAN+rVV10", "program": "dft", "energy_above_hull_meV_per_atom": 66, "magnetic_order": "none"}, "notes_on_the_results": {"notes": ["Those differ slightly, which adds to the error of any difference between the runs, and can by itself fail a check.", "The shortest contact between the crystal's layers is Ba–Ba, which may be partly a chemical bond, unlike those in the van der Waals crystals of our tests."]}, "run_times": {"this_property": ["r²SCAN+rVV10 single point, 7 runs (9 atoms, 585 k-points): 35 to 54 s each on 16 vCPUs, summing to 4.8 min.", "r²SCAN+rVV10 single point, 4 runs (9 atoms, 65 k-points, cell with vacuum): from 25 s to 8.6 min (spin-polarised) on 16 vCPUs (AMD EPYC), summing to 18 min.", "r²SCAN+rVV10 relaxation in a fixed cell, 5 runs (9 atoms, 65 k-points, cell with vacuum): from 72 s (3 steps) to 2.6 min (8 steps) on 16 vCPUs, summing to 8.8 min.", "r²SCAN+rVV10 single point with band energies (9 atoms, 65 k-points, bands at 114 k-points, cell with vacuum): 49 s on 16 vCPUs (AMD EPYC).", "Together these used 8.5 vCPU-hours."]}}